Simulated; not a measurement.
{"formula": "CrMnRh4Al2", "space_group": "P4/mmm", "property": "magnetic ground state among collinear orders", "method": {"name": "r²SCAN", "program": "dft", "known_error": "On metals of V to Ni other than oxides and halides in our tests, it told rightly whether a magnet has a net moment or is an antiferromagnet in 82 of 96, made strong magnets' net moments 14% too large on average, and gave moments to 13 of 22 that have no magnetic order. Its competing phases and elements may have used any of our builds. Put on one zero, their energies agreed within 0.13 meV per atom in nine of ten, but about one magnetic run in fifty ended in another state."}, "notes": ["The moments are spins alone, and a site's is that within a sphere whose radius is about 0.4 of its atom's shortest bond.", "A label such as Al1 counts that element's sites, in the structure's order.", "r²SCAN puts the magnetic metals Cr, Fe and Co too low in energy beside many of their compounds, so one that has been made can seem unstable, most of all where that element is among its competing phases.", "Plain r²SCAN's moments in the antiferromagnetic metals that we tested were about right where the measured ones are large, but 1 to 2 μB too high where those are about 2 μB or less. Plain r²SCAN also gives moments, small or large, to many metals that have no magnetic order."], "caution": "Some of these results are doubtful; see the notes after them.", "values": {"magnetic_order": "antiferromagnetic", "kind_of_order_is_decided_in_this_method": true, "net_moment_μB_per_formula_unit": 0.0, "site_moments_μB": {"Cr": [2.72, -2.72], "Mn": [3.91, -3.91], "Rh": [0.24, -0.24], "Al1": [0.04, -0.04]}, "list_of_orders": [{"order": "the ground state's order (spins opposed in all of the Cr–Cr pairs at 4.23 Å, none of the Mn–Mn pairs at 4.23 Å, half of the Cr–Mn pairs at 4.25 Å and all of the Cr–Cr pairs at 6.04 Å)", "energy_meV_per_magnetic_atom": -15.7}, {"order": "parallel spins", "energy_meV_per_magnetic_atom": 0}, {"order": "spins opposed in half of the Cr–Cr pairs at 4.23 Å, half of the Mn–Mn pairs at 4.23 Å, half of the Cr–Mn pairs at 4.25 Å and all of the Cr–Cr pairs at 6.04 Å", "energy_meV_per_magnetic_atom": 2.7}, {"order": "Cr opposed to Mn (spins opposed in none of the Cr–Cr pairs at 4.23 Å, none of the Mn–Mn pairs at 4.23 Å, all of the Cr–Mn pairs at 4.25 Å and none of the Cr–Cr pairs at 6.04 Å)", "energy_meV_per_magnetic_atom": 14.6}]}, "structure": {"cell": {"a": 4.24, "c": 6.026}, "sites": [["Cr", "1a", 0, 0, 0], ["Mn", "1d", 0.5, 0.5, 0.5], ["Rh", "4i", 0, 0.5, 0.2461], ["Al", "1b", 0, 0, 0.5], ["Al", "1c", 0.5, 0.5, 0]], "relaxed_in": "r²SCAN", "starting_structure": "a calculated one from the Open Quantum Materials Database"}, "ground_state": {"method": "r²SCAN", "program": "dft", "energy_above_hull_meV_per_atom": 9}, "notes_on_the_results": {"notes": ["By their coarse meshes of k-points, the list's energies can be several meV off.", "Spins are opposed in all of the Cr–Cr pairs at 4.24 Å and in none of the Mn–Mn pairs at 4.24 Å.", "This is the lowest state found from nine collinear starts. The list's distances and energies, per Cr or Mn atom, are from rougher runs with fewer k-points, on the structure relaxed from parallel spins. With the two compared states relaxed and with the full k-points, this state lies 18.7 meV per Cr or Mn atom below parallel spins. The list leaves out further states, from +10.7 up.", "In its magnetic order, a distortion shifts atoms by up to 0.02 Å, which is averaged out in the structure that is given."]}}